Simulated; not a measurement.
{"formula": "MnFe2CoP2", "space_group": "Pmc2_1", "property": "band gap", "method": {"name": "HSE06, without phonons or spin–orbit coupling", "program": "dft", "known_error": "In our tests HSE06 closed several narrow gaps, of up to 0.3 eV, and an optical one of 0.75 eV. A zero can also be false where the real crystal has a lower symmetry."}, "notes": ["The run keeps the crystal's symmetry, so it could miss a gap that needs orbitals or charges to order.", "The remaining notes are on the crystal's structure and ground state.", "r²SCAN can give a metal moments that are too large, or that the real one lacks, and can choose the wrong order."], "caution": "Some of these results are doubtful; see the notes after them.", "structure": {"cell": {"a": 3.437, "b": 6.572, "c": 5.936}, "sites": [["Mn", "2a", 0, 0.0848, 0], ["Fe", "2b", 0.5, 0.1872, 0.3345], ["Fe", "2b", 0.5, 0.4168, 0.9493], ["Co", "2a", 0, 0.3179, 0.6212], ["P", "2a", 0, 0.3758, 0.2509], ["P", "2b", 0.5, 0.1235, 0.7038]], "relaxed_in": "r²SCAN", "starting_structure": "a calculated one, made by putting other elements into a structure from the Materials Project or the Crystallography Open Database and relaxing it with the learned potential PET-OMat"}, "values": {"band_gap_eV": 0.0}, "ground_state": {"method": "r²SCAN", "program": "dft", "energy_above_hull_meV_per_atom": 0, "band_gap_eV": 0.0, "magnetic_order": "ferromagnetic"}, "notes_on_the_results": {"notes": ["The valence and conduction bands overlap, by at least 0.34 eV.", "It isn't counted as a half-metal in HSE06: the majority spin has a gap of 0.38 eV, but the Fermi level lies at or beyond its upper edge.", "The moments change markedly in HSE06: one on Fe is 0.37 μB and has turned over, against 0.43 μB in r²SCAN."]}, "run_times": {"this_property": ["HSE06 single point with band energies, 2 runs (12 atoms, 108 k-points, spin-polarised): 81 s (bands at 1 k-point) and 1.8 min (bands at 11 k-points) on 16 vCPUs (AMD EPYC).", "HSE06 single point (12 atoms, 108 k-points, spin-polarised): 69 s on 16 vCPUs (AMD EPYC).", "Together these used 68 vCPU-minutes."]}}